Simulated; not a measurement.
{"formula": "Ni2AsP", "space_group": "P2_1/c", "property": "electric field gradients and quadrupole couplings", "method": {"name": "r²SCAN", "program": "our DFT code", "known_error": "In our tests on 74 crystals, 83 quadrupole couplings of various elements lay typically 10% from the measured ones, and within 25% four times in five, though small ones can be far off."}, "notes": ["The gradients are for atoms at rest. Vzz is the tensor's principal value of largest size. A coupling is the size of eQVzz/h, for the isotope's tabulated quadrupole moment Q (Stone, IAEA, INDC(NDS)-0833, 2021). A site's number counts its element's sites in the structure's order."], "caution": "Some of these results are doubtful; see the notes after them.", "values": {"sites": {"Ni1": {"Vzz_1e21_V_per_m2": 3.17, "asymmetry": 0.62, "isotope": "61Ni", "quadrupole_coupling_size_MHz": 12.4, "highest_NQR_line_MHz": 6.58}, "Ni2": {"Vzz_1e21_V_per_m2": 3.17, "asymmetry": 0.39, "isotope": "61Ni", "quadrupole_coupling_size_MHz": 12.4, "highest_NQR_line_MHz": 6.37}, "As": {"Vzz_1e21_V_per_m2": 14.4, "asymmetry": 0.35, "Vzz_axis": "at 73° to its shortest bond (to Ni)", "isotope": "75As", "quadrupole_coupling_size_MHz": 108, "highest_NQR_line_MHz": 55.1}, "P": {"Vzz_1e21_V_per_m2": 6.03, "asymmetry": 0.54}}}, "structure": {"cell": {"a": 7.093, "b": 6.101, "c": 4.944, "beta": 90.91}, "sites": [["Ni", "4e", 0.087, 0.1983, 0.4909], ["Ni", "4e", 0.3835, 0.6979, 0.4796], ["As", "4e", 0.3775, 0.0701, 0.3116], ["P", "4e", 0.1119, 0.5538, 0.3232]], "relaxed_in": "r²SCAN", "starting_structure": "a calculated one from the Alexandria database"}, "ground_state": {"method": "r²SCAN", "program": "our DFT code", "energy_above_hull_meV_per_atom": 51, "magnetic_order": "none"}, "notes_on_the_results": {"notes": ["By Löwdin's projections, As's p orbital along the axis of Vzz holds 1.07 electrons, and the two across it 1.27 each on average. These counts move charge from anions to cations, so they compare only between sites with like neighbours, and to about 0.03 electron. In our tests such counts followed large changes of a gradient, but not always those of about 10%.", "The gradient at Ni1 and Ni2 is less sure than the known error says. In our repeats of gradients over 0.3 × 10²¹ V/m² that passed our other checks, our DFT code's and VASP's sizes differed by over a quarter at 17 of 48 sites of Ni and 12 of 44 of Ir, against 4% of all others.", "At Ni1, Ni2 and P, a coarser mesh of k-points may change the gradient by up to a quarter, or by 0.04 × 10²¹ V/m² where it is small."]}, "run_times": {"this_property": ["Our DFT code, r²SCAN single point with electric field gradients, 2 runs (16 atoms): 27 s (896 k-points) and 41 s (420 k-points) on 16 vCPUs.", "Our DFT code, r²SCAN single point (16 atoms, 420 k-points): 18 s on 16 vCPUs (AMD EPYC).", "Together these used 23 vCPU-minutes."]}}